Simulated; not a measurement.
{"formula": "Ca2PtAu2", "space_group": "C2/m", "property": "electric field gradients and quadrupole couplings", "method": {"name": "r²SCAN", "program": "dft", "known_error": "These runs use's own PAW data, which differ from the ground state's."}, "notes": ["The gradients are for atoms at rest. Vzz is the tensor's principal value of largest size. A coupling is the size of eQVzz/h, for the isotope's tabulated quadrupole moment Q (Stone, IAEA, INDC(NDS)-0833, 2021). A site's number counts its element's sites in the structure's order.", "Spin–orbit coupling is left out, which can move the gradients at and beside Pt and Au. In our tests it moved some heavy elements' by next to nothing, and Bi's in Bi₂Se₃ by over half.", "We haven't compared a gradient at Pt with measurement, so the known error doesn't cover it."], "caution": "Some of these results are doubtful; see the notes after them.", "structure": {"cell": {"a": 10.673, "b": 4.175, "c": 11.197, "beta": 113.24}, "sites": [["Ca", "4i", 0.0083, 0, 0.3396], ["Ca", "4i", 0.1917, 0, 0.1218], ["Pt", "4i", 0.298, 0, 0.6841], ["Au", "4i", 0.3589, 0, 0.4448], ["Au", "4i", 0.4631, 0, 0.1071]], "relaxed_in": "r²SCAN", "starting_structure": "a calculated one from the Alexandria database"}, "values": {"sites": {"Ca1": {"Vzz_1e21_V_per_m2": 2.19, "asymmetry": 0.13, "isotope": "43Ca", "quadrupole_coupling_size_MHz": 2.17, "highest_NQR_line_MHz": 0.463}, "Ca2": {"Vzz_1e21_V_per_m2": 1.37, "asymmetry": 0.17, "isotope": "43Ca", "quadrupole_coupling_size_MHz": 1.35, "highest_NQR_line_MHz": 0.289}, "Pt": {"Vzz_1e21_V_per_m2": 13.9, "asymmetry": 0.69}, "Au1": {"Vzz_1e21_V_per_m2": 15.0, "asymmetry": 0.86, "Vzz_axis": "towards a neighbouring Pt", "isotope": "197Au", "quadrupole_coupling_size_MHz": 199, "highest_NQR_line_MHz": 111}, "Au2": {"Vzz_1e21_V_per_m2": -23.2, "asymmetry": 0.55, "Vzz_axis": "towards a neighbouring Pt", "isotope": "197Au", "quadrupole_coupling_size_MHz": 306, "highest_NQR_line_MHz": 161}}}, "ground_state": {"method": "r²SCAN", "program": "dft", "energy_above_hull_meV_per_atom": 68, "magnetic_order": "none"}, "notes_on_the_results": {"notes": ["By Löwdin's projections in the DFT code, Au1's d orbitals hold 9.71 electrons, and dxy + dx²−y² − (dxz + dyz)/2 − dz² is −0.02, with z along the axis of Vzz; Au2's d orbitals hold 9.72 electrons, and dxy + dx²−y² − (dxz + dyz)/2 − dz² is +0.02, with z along the axis of Vzz. These counts move charge from anions to cations, so they compare only between sites with like neighbours, and to about 0.03 electron. A positive imbalance makes Vzz more positive, but uneven p orbitals, which aren't counted, often outweigh it.", "The gradient at Pt is what is left of large parts that cancel.", "The gradient at Au1 and Au2 is less sure than the known error says. Those of linear gold(I) were 11 to 38% too small, and those of square-planar gold(III) up to 1.9 mm/s off, most of all where the measured one is near zero.", "At Ca1, Ca2 and Pt, a coarser mesh of k-points may change the gradient by up to a quarter, or by 0.04 × 10²¹ V/m² where it is small.", "Where the asymmetry is near 1, Vzz's sign and axis say little."]}, "run_times": {"this_property": ["r²SCAN single point with electric field gradients (10 atoms, 1,920 k-points): 2.6 min on 16 vCPUs (Intel Xeon).", "r²SCAN single point with electric field gradients on a coarser k-mesh as a check (10 atoms, 960 k-points): 34 s on 16 vCPUs (Intel Xeon).", "r²SCAN single point (10 atoms, 400 k-points): 17 s on 16 vCPUs (AMD EPYC).", "Together these used 55 vCPU-minutes."]}}